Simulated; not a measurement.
{"formula": "C4H17MnN3O10S", "space_group": "P-1", "property": "electric field gradients and quadrupole couplings", "method": {"name": "r²SCAN+U+rVV10 (U = 1.7 eV on Mn)", "program": "dft", "known_error": "In our tests on 74 crystals, none a known magnet or with a U, 83 quadrupole couplings lay typically 10% from the measured ones, but small ones can be far off, and in four salts with nearly degenerate d orbitals Fe's Mössbauer splittings were mostly 1.6 to 3 times too large."}, "notes": ["The gradients are for atoms at rest. Vzz is the tensor's principal value of largest size. A coupling is the size of eQVzz/h, for the isotope's tabulated quadrupole moment Q (Stone, IAEA, INDC(NDS)-0833, 2021). A site's number counts its element's sites in the structure's order.", "The gradients are those of the magnetic state, whose order, uneven filling of the orbitals or slight distortion can give a site a gradient or an asymmetry that the structure's symmetry forbids. Where it makes a site's atoms differ, the largest is given. An NQR line leaves out the hyperfine field of that order, which would split it.", "Our tests had no ²H, and no ¹⁴N in a molecule. Where water or a CH₃, NH₃ or NH₄ group turns, a measured coupling is an average, and can be far smaller.", "The remaining notes are on the crystal's structure and ground state.", "In our tests on oxides of divalent Mn or Ni, the gap in r²SCAN with a U was mostly too narrow, by up to 1.8 eV.", "r²SCAN+U+rVV10 can choose the wrong magnetic order, or give one to a crystal that really has none."], "caution": "Some of these results are doubtful; see the notes after them.", "structure": {"cell": {"a": 6.518, "b": 8.409, "c": 12.877, "alpha": 76.02, "beta": 78.75, "gamma": 79.81}, "sites": [["N", "2i", 0.1655, 0.2346, 0.5011], ["N", "2i", 0.2181, 0.8446, 0.6931], ["N", "2i", 0.289, 0.9, 0.5054], ["H", "2i", 0.0741, 0.3286, 0.9266], ["H", "2i", 0.095, 0.5422, 0.27], ["H", "2i", 0.1008, 0.1706, 0.6679], ["H", "2i", 0.1621, 0.6676, 0.0855], ["H", "2i", 0.1526, 0.4747, 0.6908], ["H", "2i", 0.1772, 0.8862, 0.7627], ["H", "2i", 0.2186, 0.1141, 0.1271], ["H", "2i", 0.2492, 0.9213, 0.162], ["H", "2i", 0.2432, 0.2707, 0.3331], ["H", "2i", 0.2856, 0.7256, 0.6954], ["H", "2i", 0.3091, 0.7009, 0.4839], ["H", "2i", 0.3489, 0.9664, 0.3387], ["H", "2i", 0.3723, 0.0766, 0.855], ["H", "2i", 0.3646, 0.3227, 0.019], ["H", "2i", 0.3757, 0.3572, 0.1307], ["H", "2i", 0.4164, 0.5623, 0.4159], ["H", "2i", 0.4041, 0.8839, 0.899], ["Mn", "1a", 0, 0, 0], ["Mn", "1g", 0, 0.5, 0.5], ["C", "2i", 0.1595, 0.1253, 0.5941], ["C", "2i", 0.2241, 0.9542, 0.5982], ["C", "2i", 0.2371, 0.1801, 0.4087], ["C", "2i", 0.2959, 0.0132, 0.4125], ["O", "2i", 0.0233, 0.4559, 0.6704], ["O", "2i", 0.0479, 0.7323, 0.048], ["O", "2i", 0.1475, 0.0165, 0.1362], ["O", "2i", 0.2949, 0.5938, 0.4679], ["O", "2i", 0.2955, 0.9819, 0.8884], ["O", "2i", 0.3068, 0.4129, 0.8948], ["O", "2i", 0.3325, 0.5402, 0.1773], ["O", "2i", 0.3848, 0.2664, 0.0936], ["O", "2i", 0.4114, 0.4986, 0.7017], ["O", "2i", 0.4594, 0.7772, 0.2061], ["S", "2i", 0.4802, 0.3974, 0.8032]], "relaxed_in": "r²SCAN+U+rVV10 (U = 1.7 eV on Mn)", "starting_structure": "a measured one from the Crystallography Open Database"}, "values": {"sites": {"N1": {"Vzz_1e21_V_per_m2": -8.68, "asymmetry": 0.45, "isotope": "14N", "quadrupole_coupling_size_MHz": 4.29, "highest_NQR_line_MHz": 3.7}, "N2": {"Vzz_1e21_V_per_m2": -7.83, "asymmetry": 0.31, "isotope": "14N", "quadrupole_coupling_size_MHz": 3.87, "highest_NQR_line_MHz": 3.2}, "N3": {"Vzz_1e21_V_per_m2": -7.74, "asymmetry": 0.03, "isotope": "14N", "quadrupole_coupling_size_MHz": 3.83, "highest_NQR_line_MHz": 2.9}, "H1": {"Vzz_1e21_V_per_m2": 3.35, "asymmetry": 0.14, "isotope": "2H", "quadrupole_coupling_size_MHz": 0.232, "highest_NQR_line_MHz": 0.182}, "H2": {"Vzz_1e21_V_per_m2": 3.53, "asymmetry": 0.13, "isotope": "2H", "quadrupole_coupling_size_MHz": 0.244, "highest_NQR_line_MHz": 0.191}, "H3": {"Vzz_1e21_V_per_m2": 2.77, "asymmetry": 0.08, "isotope": "2H", "quadrupole_coupling_size_MHz": 0.191, "highest_NQR_line_MHz": 0.147}, "H4": {"Vzz_1e21_V_per_m2": 3.56, "asymmetry": 0.14, "isotope": "2H", "quadrupole_coupling_size_MHz": 0.246, "highest_NQR_line_MHz": 0.194}, "H5": {"Vzz_1e21_V_per_m2": 3.46, "asymmetry": 0.12, "isotope": "2H", "quadrupole_coupling_size_MHz": 0.239, "highest_NQR_line_MHz": 0.186}, "H6": {"Vzz_1e21_V_per_m2": 3.53, "asymmetry": 0.2, "isotope": "2H", "quadrupole_coupling_size_MHz": 0.244, "highest_NQR_line_MHz": 0.195}, "H7": {"Vzz_1e21_V_per_m2": 3.25, "asymmetry": 0.13, "isotope": "2H", "quadrupole_coupling_size_MHz": 0.224, "highest_NQR_line_MHz": 0.175}, "H8": {"Vzz_1e21_V_per_m2": 3.42, "asymmetry": 0.14, "isotope": "2H", "quadrupole_coupling_size_MHz": 0.237, "highest_NQR_line_MHz": 0.185}, "H9": {"Vzz_1e21_V_per_m2": 2.89, "asymmetry": 0.11, "isotope": "2H", "quadrupole_coupling_size_MHz": 0.2, "highest_NQR_line_MHz": 0.155}, "H10": {"Vzz_1e21_V_per_m2": 3.29, "asymmetry": 0.18, "isotope": "2H", "quadrupole_coupling_size_MHz": 0.227, "highest_NQR_line_MHz": 0.181}, "H11": {"Vzz_1e21_V_per_m2": 2.83, "asymmetry": 0.16, "isotope": "2H", "quadrupole_coupling_size_MHz": 0.196, "highest_NQR_line_MHz": 0.154}, "H12": {"Vzz_1e21_V_per_m2": 2.75, "asymmetry": 0.07, "isotope": "2H", "quadrupole_coupling_size_MHz": 0.19, "highest_NQR_line_MHz": 0.146}, "H13": {"Vzz_1e21_V_per_m2": 3.37, "asymmetry": 0.14, "isotope": "2H", "quadrupole_coupling_size_MHz": 0.233, "highest_NQR_line_MHz": 0.183}, "H14": {"Vzz_1e21_V_per_m2": 3.15, "asymmetry": 0.12, "isotope": "2H", "quadrupole_coupling_size_MHz": 0.218, "highest_NQR_line_MHz": 0.17}, "H15": {"Vzz_1e21_V_per_m2": 3.4, "asymmetry": 0.11, "isotope": "2H", "quadrupole_coupling_size_MHz": 0.235, "highest_NQR_line_MHz": 0.183}, "H16": {"Vzz_1e21_V_per_m2": 3.63, "asymmetry": 0.12, "isotope": "2H", "quadrupole_coupling_size_MHz": 0.251, "highest_NQR_line_MHz": 0.196}, "H17": {"Vzz_1e21_V_per_m2": 3.09, "asymmetry": 0.13, "isotope": "2H", "quadrupole_coupling_size_MHz": 0.214, "highest_NQR_line_MHz": 0.167}, "Mn1": {"Vzz_1e21_V_per_m2": -1.04, "asymmetry": 0.73, "Vzz_axis": "at 29° to its shortest bond (to O)", "isotope": "55Mn", "quadrupole_coupling_size_MHz": 8.29, "highest_NQR_line_MHz": 2.29}, "Mn2": {"Vzz_1e21_V_per_m2": 1.42, "asymmetry": 0.94, "Vzz_axis": "at 81° to its shortest bond (to O)", "isotope": "55Mn", "quadrupole_coupling_size_MHz": 11.3, "highest_NQR_line_MHz": 3.03}, "C1": {"Vzz_1e21_V_per_m2": 2.02, "asymmetry": 0.89}, "C2": {"Vzz_1e21_V_per_m2": 2.62, "asymmetry": 0.61}, "C3": {"Vzz_1e21_V_per_m2": -1.98, "asymmetry": 0.58}, "C4": {"Vzz_1e21_V_per_m2": 3.11, "asymmetry": 0.68}, "O1": {"Vzz_1e21_V_per_m2": -14.0, "asymmetry": 0.74, "isotope": "17O", "quadrupole_coupling_size_MHz": 8.65, "highest_NQR_line_MHz": 2.39}, "O2": {"Vzz_1e21_V_per_m2": -14.1, "asymmetry": 0.69, "isotope": "17O", "quadrupole_coupling_size_MHz": 8.71, "highest_NQR_line_MHz": 2.43}, "O3": {"Vzz_1e21_V_per_m2": -12.8, "asymmetry": 0.79, "isotope": "17O", "quadrupole_coupling_size_MHz": 7.95, "highest_NQR_line_MHz": 2.18}, "O4": {"Vzz_1e21_V_per_m2": -13.9, "asymmetry": 0.67, "isotope": "17O", "quadrupole_coupling_size_MHz": 8.61, "highest_NQR_line_MHz": 2.41}, "O5": {"Vzz_1e21_V_per_m2": -13.0, "asymmetry": 0.75, "isotope": "17O", "quadrupole_coupling_size_MHz": 8.02, "highest_NQR_line_MHz": 2.21}, "O6": {"Vzz_1e21_V_per_m2": 13.4, "asymmetry": 0.11, "isotope": "17O", "quadrupole_coupling_size_MHz": 8.27, "highest_NQR_line_MHz": 2.47}, "O7": {"Vzz_1e21_V_per_m2": 13.6, "asymmetry": 0.03, "isotope": "17O", "quadrupole_coupling_size_MHz": 8.43, "highest_NQR_line_MHz": 2.53}, "O8": {"Vzz_1e21_V_per_m2": -12.0, "asymmetry": 0.81, "isotope": "17O", "quadrupole_coupling_size_MHz": 7.43, "highest_NQR_line_MHz": 2.03}, "O9": {"Vzz_1e21_V_per_m2": 13.2, "asymmetry": 0.07, "isotope": "17O", "quadrupole_coupling_size_MHz": 8.18, "highest_NQR_line_MHz": 2.45}, "O10": {"Vzz_1e21_V_per_m2": 13.5, "asymmetry": 0.1, "isotope": "17O", "quadrupole_coupling_size_MHz": 8.33, "highest_NQR_line_MHz": 2.49}, "S": {"Vzz_1e21_V_per_m2": 0.87, "asymmetry": 0.54, "isotope": "33S", "quadrupole_coupling_size_MHz": 1.47, "highest_NQR_line_MHz": 0.769}}}, "ground_state": {"method": "r²SCAN+U+rVV10", "program": "dft", "energy_above_hull_meV_per_atom": 101, "magnetic_order": "ferromagnetic", "kind_of_order_is_decided_in_this_method": false}, "notes_on_the_results": {"notes": ["By Löwdin's projections, Mn1's d orbitals hold 5.19 electrons, and dxy + dx²−y² − (dxz + dyz)/2 − dz² is −0.01, with z along the axis of Vzz; Mn2's d orbitals hold 5.19 electrons, and dxy + dx²−y² − (dxz + dyz)/2 − dz² is +0.01, with z along the axis of Vzz. These counts move charge from anions to cations, so they compare only between sites with like neighbours, and to about 0.03 electron. A positive imbalance makes Vzz more positive, but uneven p orbitals, which aren't counted, often outweigh it.", "Where the asymmetry is near 1, Vzz's sign and axis say little.", "The remaining notes are on the crystal's structure and ground state.", "The magnetic order is undecided, since the lowest states are too close to rank with confidence."]}, "run_times": {"this_property": ["r²SCAN+U+rVV10 single point with electric field gradients (72 atoms, 72 k-points, spin-polarised): 5.5 min on 16 vCPUs (Intel Xeon).", "r²SCAN+U+rVV10 single point (72 atoms, 72 k-points, spin-polarised): 3.9 min on 16 vCPUs (Intel Xeon).", "Together these used 2.5 vCPU-hours."]}}